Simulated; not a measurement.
{"formula": "Mg2AuIn8", "space_group": "P4/mmm", "property": "relaxed structure and formation energy", "method": {"name": "r²SCAN", "program": "dft", "known_error": "On alloys and other crystals with few anions or none in our tests, it missed measured formation enthalpies by 0.05 eV per atom and volumes by 1.5% on average. Its competing phases and elements may have used any of our builds. Put on one zero, their energies agreed within 0.13 meV per atom in nine of ten, but about one magnetic run in fifty ended in another state."}, "notes": ["A learned potential took the relaxation's first steps, and DFT finished it. No distortion of lower symmetry was looked for, except any that an order of spins or orbitals brings, so the crystal may be unstable against one.", "The hull is built from a list of measured and predicted phases of these elements, in the same method. Most of those were relaxed by a learned potential and then loosely by DFT, which in a few left the potential's cell as it was.", "In our tests the cohesive energies of 22 transition metals missed by 0.4 eV per atom on average, and a compound carries its elements' errors in proportion.", "The states at the Fermi level are averaged over about 0.1 eV.", "A label such as In1 counts that element's sites, in the structure's order.", "The formation energy is relative to hcp Mg, fcc Au and tetragonal In.", "Our list of phases has no other structure of this formula, so none was compared."], "caution": "Some of these results are doubtful; see the notes after them.", "structure": {"cell": {"a": 4.595, "c": 12.622}, "sites": [["Mg", "2g", 0, 0, 0.3262], ["Au", "1a", 0, 0, 0], ["In", "2e", 0, 0.5, 0.5], ["In", "2h", 0.5, 0.5, 0.3128], ["In", "4i", 0, 0.5, 0.1365]], "relaxed_in": "r²SCAN", "before_relaxation": {"source": "a guess, made by putting other elements into a known structure and scaling its cell", "space_group": "P4/mmm", "cell": {"a": 4.742, "c": 12.331}, "sites": [["Mg", "2g", 0, 0, 0.322], ["Au", "1a", 0, 0, 0], ["In", "2e", 0, 0.5, 0.5], ["In", "2h", 0.5, 0.5, 0.3159], ["In", "4i", 0, 0.5, 0.138]]}}, "values": {"formation_energy_eV_per_atom": -0.093, "energy_above_hull_meV_per_atom": 72, "cohesive_energy_eV_per_atom": 2.46, "band_gap_eV": 0.0, "states_at_fermi_level_per_eV_per_atom": 0.41, "unenhanced_sommerfeld_coefficient_mJ_per_K2_per_mol_of_atoms": 0.96, "density_g_per_cm3": 7.25, "volume_Å3_per_atom": 24.22, "magnetic_order": "none", "formation_energy_with_spin_orbit_eV_per_atom": -0.097, "band_gap_with_spin_orbit_eV": 0.0, "states_at_fermi_level_with_spin_orbit_per_eV_per_atom": 0.41, "dimensions_of_bonding": 3, "is_polar": false, "nearest_neighbours_Å": {"Au–In": 2.87, "Mg–In": 3.18, "In–In": 3.2}, "neighbours": {"Mg": "12 In (4 at 3.18, 4 at 3.25 and 4 at 3.32 Å) [cuboctahedron]", "Au": "8 In at 2.87 Å [cube]", "In1": "4 Mg at 3.18 Å and 8 In (4 at 3.25 and 4 at 3.30 Å) [cuboctahedron]", "In2": "8 In (4 at 3.20 and 4 at 3.30 Å) and 4 Mg at 3.25 Å [cuboctahedron]", "In3": "2 Au at 2.87 Å (106° apart), 7 In (2 at 3.20, 4 at 3.25 and 1 at 3.45 Å) and 2 Mg at 3.32 Å"}, "lowest_mixture_of_other_formulas": [{"formula": "In", "space_group": "Cmce", "share_of_atoms": 0.409, "formation_energy_eV_per_atom": -0.019, "lies_below_the_elements_reference": true, "structure_is_by_analogy": true}, {"formula": "Mg2In5", "space_group": "P4/mbm", "share_of_atoms": 0.318, "formation_energy_eV_per_atom": -0.096, "structure_is_by_analogy": true}, {"formula": "MgAuIn", "space_group": "F-43m", "share_of_atoms": 0.273, "formation_energy_eV_per_atom": -0.464, "structure_is_from": "Alexandria"}], "energy_above_that_mixture_meV_per_atom": 72}, "notes_on_the_results": {"notes": ["The values with spin–orbit coupling rest on a further run, with no atom moved. All the others leave it out. The coupling's change in the states at the Fermi level is only rough, above all near a band's edge, since its tetrahedra aren't corrected for the bands' curvature.", "In a separate calculation of its elastic constants at 0 K, a strain lowered the structure's energy, so it came out mechanically unstable. These values are for it undistorted.", "No moments survive from a start with parallel spins."]}, "run_times": {"relaxation_and_ground_state": ["The learned potential PET-MAD, first guess at the structure, which DFT may not use (11 atoms): 14 s on 4 vCPUs (AMD EPYC).", "r²SCAN single point, 4 runs (11 atoms): from 10 s (128 k-points, light settings) to 18 s (128 k-points, spin-polarised, light settings) on 4 vCPUs (AMD EPYC), summing to 57 s.", "r²SCAN relaxation (11 atoms, 128 k-points, 5 steps): 10 s on 16 vCPUs (AMD EPYC).", "r²SCAN single point with band energies (11 atoms, 196 k-points, bands at 103 k-points): 10 s on 16 vCPUs (AMD EPYC).", "r²SCAN single point with density of states (11 atoms, 147 k-points, 1,176-point k-mesh for the density of states): 9 s on 16 vCPUs (AMD EPYC).", "r²SCAN+SOC single point with density of states (11 atoms, 147 k-points, 1,176-point k-mesh for the density of states): 31 s on 16 vCPUs (AMD EPYC).", "Together these used 21 vCPU-minutes."]}}